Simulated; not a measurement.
{"formula": "EuB2H6", "space_group": "C2/m", "property": "relaxed structure and formation energy", "method": {"name": "r²SCAN", "program": "dft", "known_error": "On compounds other than oxides and halides in our tests, it missed measured formation enthalpies by 0.06 eV per atom and volumes by 1.6% on average. Its competing phases and elements may have used any of our builds. Put on one zero, their energies agreed within 0.13 meV per atom in nine of ten, but about one magnetic run in fifty ended in another state."}, "notes": ["A learned potential took the relaxation's first steps, and DFT finished it. No distortion of lower symmetry was looked for, except any that an order of spins or orbitals brings, so the crystal may be unstable against one.", "The hull is built from a list of measured and predicted phases of these elements, in the same method. Most of those were relaxed by a learned potential and then loosely by DFT, which in a few left the potential's cell as it was.", "The formation energy leaves out zero-point energy, which matters with so much hydrogen.", "A label such as H1 counts that element's sites, in the structure's order.", "Our list of phases has no other structure of this formula, so none was compared.", "r²SCAN can make the volume of a compound of divalent Eu 5% too small.", "r²SCAN can choose the wrong magnetic order, or give one to a crystal that really has none."], "values": {"formation_energy_eV_per_atom": -0.425, "energy_above_hull_meV_per_atom": 14, "cohesive_energy_eV_per_atom": 3.6, "band_gap_eV": 0.79, "gap_is_direct": false, "least_direct_gap_eV": 0.83, "density_g_per_cm3": 3.89, "volume_Å3_per_atom": 8.52, "magnetic_order": "ferromagnetic", "kind_of_order_is_decided_in_this_method": true, "net_moment_μB_per_formula_unit": 7.0, "dimensions_of_bonding": 3, "is_polar": false, "nearest_neighbours_Å": {"B–H": 1.22, "Eu–H": 2.48}, "neighbours": {"Eu": "10 H (4 at 2.48, 4 at 2.51 and 2 at 2.58 Å)", "B": "3 H (1 at 1.22 and 2 at 1.24 Å) and 1 B at 1.75 Å", "H1": "1 B at 1.22 Å and 1 Eu at 2.58 Å", "H2": "1 B at 1.24 Å and 2 Eu at 2.48 and 2.51 Å"}, "lowest_mixture_of_other_formulas": [{"formula": "Eu(BH4)2", "space_group": "C2/c", "share_of_atoms": 0.856, "formation_energy_eV_per_atom": -0.409, "structure_is_by_analogy": true}, {"formula": "EuB6", "space_group": "Pm-3m", "share_of_atoms": 0.078, "formation_energy_eV_per_atom": -0.55, "structure_is_from": "the Materials Project"}, {"formula": "EuH2", "space_group": "Pnma", "share_of_atoms": 0.067, "formation_energy_eV_per_atom": -0.683, "structure_is_from": "the Materials Project"}], "energy_above_that_mixture_meV_per_atom": 14}, "structure": {"cell": {"a": 6.234, "b": 5.87, "c": 5.148, "beta": 125.49}, "sites": [["Eu", "2a", 0, 0, 0], ["B", "4i", 0.355, 0, 0.8063], ["H", "4i", 0.3907, 0, 0.5963], ["H", "8j", 0.2086, 0.1637, 0.7472]], "relaxed_in": "r²SCAN", "before_relaxation": {"source": "a calculated one from the Alexandria database", "space_group": "C2/m", "cell": {"a": 6.187, "b": 5.846, "c": 5.172, "beta": 125.29}, "sites": [["Eu", "2a", 0, 0, 0], ["B", "4i", 0.3554, 0, 0.8069], ["H", "4i", 0.3933, 0, 0.5978], ["H", "8j", 0.2062, 0.1651, 0.7453]]}}, "notes_on_the_results": {"notes": ["Through its 10 H, Eu shares edges with 4 Eu and 2 B, and corners with 6 B. Through its 3 H, B shares an edge with 1 Eu, and corners with 3 Eu.", "The formation energy is relative to distorted bcc Eu (antiferromagnetic in r²SCAN), α-rhombohedral B and H₂ molecules.", "The relaxed crystal is itself among the listed phases, one from Alexandria.", "The band gap is indirect, from the zone-boundary point k = (0.5, 0.5, −0.5) to Γ. Both edges of the gap belong to the majority spin. The least direct gap within one spin lies at Γ. r²SCAN puts europium's filled 4f states too high, so the real gap may be much wider than r²SCAN's. Here k is in the reciprocal axes of the conventional cell."]}, "run_times": {"relaxation_and_ground_state": ["The learned potential PET-OMat, first guess at the structure, which DFT may not use (9 atoms): 10 s on 4 vCPUs (Intel Xeon).", "r²SCAN single point, 5 runs (9 atoms, spin-polarised): from 6 s (252 k-points, light settings) to 10 s (256 k-points, light settings) on 4 vCPUs (Intel Xeon), summing to 41 s.", "r²SCAN single point, 11 runs (spin-polarised): from 4 s (18 atoms, 128 k-points, light settings) to 13 s (36 atoms, 144 k-points) on 16 vCPUs, summing to 82 s.", "r²SCAN relaxation (9 atoms, 252 k-points, spin-polarised, 7 steps): 9 s on 16 vCPUs (Intel Xeon).", "r²SCAN single point with band energies, 3 runs (9 atoms, 576 k-points, spin-polarised): from 6 s (bands at 15 k-points) to 11 s (bands at 466 k-points) on 16 vCPUs (Intel Xeon), summing to 25 s.", "Together these used 34 vCPU-minutes."]}}